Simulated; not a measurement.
{"material": "amorphous SiO₂/largely crystalline HfO₂ with an oxide layer of Nb, at 10.9×10¹⁴ cations/cm²", "family": "thinner and thicker dipole layers between amorphous silica and largely crystalline hafnia", "design": {"dopant": "Nb", "codopant": null, "share": 50, "cations": 12}, "added_cations_1e14_per_cm2": {"Nb": 10.88}, "method": "Learned potentials made this structure. NEP89 quenched the two films, and PET-MAD relaxed them, and then, with every mass set to 25 u, melted the middle of the stack at 5000 K, held it at 3200 K for 4.5 ps, cooled it to 1400 K in 9 ps and then to 100 K, and relaxed it. r²SCAN at 500 eV (PAW, Γ point, dipole correction) then relaxed it for up to 12 steps, towards 0.12 eV/Å. Atoms tagged 0 stayed where the potentials put them, and those tagged 2 moved as one body. The undoped stacks' and crystalline oxides' values were calculated beforehand in the DFT code, with the same PAW files. A threshold shift is the vacuum step of a blank, which is the same stack with a layer of HfO₂, less this stack's. The blank's layer has as many cations as this one. What HSE06 adds to the blank is taken from a blank with eight. No cell was tested for whether bonds still join the silica to the hafnia.", "check_against_measurements": "At this dose the method failed its check. With La, Al and Y, mean shifts from the blank were 0.37 V off, where predicting no shift gives 0.29, though the three came out in the measured order. From the stack with no layer, which wasn't the check's zero, they were 0.20 V off. The measured values were interpolated or scaled from other doses, and the other elements and quantities are unchecked at this one. No measured shift was compared for Nb.", "limits": "There is no silicon channel, gate metal or fixed charge, and the layer was put at the interface by hand. The potentials have no explicit long-range electrostatics. PET-MAD's energies favour large dipoles more than r²SCAN's do, so it probably exaggerates differences between layers. The slab's free faces can set its gap. The melt's height is fixed by an assumed volume for each oxide, which the added thickness mostly repeats.", "note": "This is one small glass. Its step scatters from glass to glass by 0.6 to 1.2 V, depending on the layer, so only the mean of many is a prediction. A state's shares are as the DFT code divides it among the atoms, and another division would give other shares.", "zero_of_the_shifts": "The blank only adds HfO₂ to HfO₂, which should shift nothing, yet its vacuum step lies 0.41 ± 0.05 V from that of the stack with no layer, for an unknown cause. So the zero of these shifts is unsure by about that much, and those from the blank were mostly more negative than the measured ones.", "threshold_shift_of_all_cells_V": {"mean": -0.447, "standard_error": 0.063, "cells": 127, "mean_from_the_stack_with_no_layer": -0.03}, "r2SCAN": {"vacuum_step_hafnia_less_silica_eV": -1.549, "slab_gap_eV": 3.206, "highest_filled_state_shares": {"O": 0.95, "Si": 0.0, "Hf": 0.04, "Nb": 0.0}, "lowest_empty_state_shares": {"O": 0.32, "Si": 0.0, "Hf": 0.02, "Nb": 0.66}, "threshold_shift_V": -0.282, "largest_force_left_eV_per_angstrom": 1.675, "dopants": {"Nb": {"effective_coordination_number": 5.01, "oxygen_bond_angstrom": 1.935, "share_of_its_oxygens_on_Si": 0.14, "share_of_its_oxygens_on_Hf": 0.52}}, "Si_O_Si_bridges": 45, "oxygens_on_one_Si": 6, "O_O_bonds": 0}, "structure_from_the_learned_potentials": {"cell_angstrom": [10.5, 10.5, 32.0], "elements": "O Si O Si O O O Si Si Si Si O O O O O O O Si O O O O O O O O Si Si O O O Si Si Si Si O O O O O Si O Si Si O O Si O O O Si Si Si O O Si O O O O O O O O O O Si Si O O Si O O O Hf Hf O O O O Hf Hf O O Hf O O O Hf Hf O Hf O O O O O O Hf Hf Hf O Hf Hf O O O O O O O O O Hf Hf Hf O O O O Hf Hf O O O Hf O O Hf O Hf Hf O Hf O O O O Hf O O O O Nb O O O O Nb O Nb O O Nb O O O O Nb O O Nb O O O Nb O O O O O O O O Nb Nb O Nb Nb O O O O Nb O", "tags": "000111001000100001110011001000101100001100001110000111111100111110111110122111221122221221111121112222111211111111122221222222111121212122122222111111111111111111111111111111111111111111", "positions_angstrom": [[5.39, 8.342, 6.121], [2.246, 3.444, 6.205], [2.34, 6.485, 8.189], [3.422, 10.457, 13.67], [9.088, 5.374, 10.876], [6.351, 9.212, 12.754], [1.194, 2.421, 5.487], [0.856, 8.887, 6.703], [7.758, 4.66, 10.338], [4.861, 2.137, 6.819], [2.404, 6.354, 6.56], [0.125, 1.775, 7.812], [9.888, 9.101, 10.316], [1.341, 10.381, 6.266], [5.27, 7.155, 8.436], [6.27, 3.005, 6.831], [5.158, 4.375, 8.68], [3.345, 3.933, 10.593], [1.945, 1.4, 11.503], [5.232, 6.766, 12.808], [3.773, 2.955, 5.912], [7.704, 4.504, 8.715], [5.112, 9.63, 18.022], [1.228, 5.339, 11.282], [3.962, 6.274, 6.191], [1.108, 8.76, 8.301], [1.903, 8.222, 10.615], [6.443, 4.4, 7.684], [5.823, 9.786, 6.734], [7.312, 9.922, 6.146], [7.725, 10.49, 10.804], [1.628, 7.661, 5.965], [6.22, 5.502, 12.537], [6.331, 2.712, 11.857], [0.986, 2.712, 8.792], [5.941, 8.342, 9.292], [6.418, 5.698, 6.692], [5.719, 9.681, 8.363], [3.306, 0.944, 12.323], [0.225, 8.347, 12.628], [4.353, 1.982, 8.37], [0.433, 1.247, 6.309], [5.031, 0.62, 6.261], [8.786, 10.09, 6.698], [0.666, 9.096, 11.277], [5.086, 8.407, 10.674], [3.784, 8.983, 13.022], [1.553, 7.498, 9.202], [9.752, 8.802, 6.435], [9.444, 0.815, 5.846], [1.853, 4.984, 5.87], [2.268, 4.227, 11.826], [0.031, 5.308, 10.216], [5.078, 8.322, 12.298], [0.981, 0.123, 11.668], [1.529, 2.816, 12.188], [7.33, 10.437, 12.376], [5.33, 2.374, 10.644], [0.121, 3.906, 9.439], [8.699, 10.322, 8.314], [7.542, 8.224, 9.52], [6.566, 5.594, 10.941], [2.493, 4.92, 13.304], [0.183, 6.636, 9.36], [1.798, 1.779, 9.898], [2.088, 3.343, 7.804], [4.406, 4.372, 18.0], [8.483, 9.55, 9.712], [4.445, 3.173, 9.548], [7.685, 3.234, 11.116], [6.678, 1.387, 12.725], [5.295, 6.881, 6.834], [2.884, 9.595, 16.896], [7.817, 0.586, 26.509], [7.489, 9.336, 24.695], [4.916, 5.994, 22.37], [6.174, 5.551, 17.827], [2.256, 4.4, 19.204], [10.258, 0.591, 26.458], [4.96, 9.342, 24.499], [3.593, 7.794, 22.797], [10.018, 2.404, 22.386], [1.126, 4.086, 24.984], [2.566, 4.085, 26.511], [5.007, 7.59, 26.457], [8.962, 5.836, 26.084], [8.778, 4.064, 22.669], [7.817, 4.086, 26.513], [2.239, 2.336, 24.696], [7.543, 0.554, 21.122], [7.542, 7.601, 20.822], [2.039, 0.045, 14.498], [7.343, 3.994, 21.141], [3.737, 0.415, 22.533], [2.567, 0.585, 26.51], [2.862, 1.527, 16.673], [0.455, 9.474, 17.725], [6.211, 0.609, 22.769], [7.489, 2.337, 24.697], [3.711, 5.835, 26.085], [3.712, 9.334, 26.084], [6.376, 4.087, 24.986], [3.601, 9.3, 20.512], [10.027, 5.784, 22.342], [10.122, 9.312, 22.364], [2.239, 9.336, 24.696], [0.838, 5.934, 20.757], [6.28, 9.282, 20.746], [0.35, 1.606, 17.31], [0.853, 4.112, 22.861], [0.894, 0.604, 22.732], [5.946, 3.97, 22.817], [6.594, 5.846, 21.247], [6.186, 7.661, 22.849], [4.71, 2.245, 22.349], [1.126, 0.586, 24.985], [8.963, 2.336, 26.086], [10.258, 4.091, 26.454], [10.212, 2.343, 24.5], [8.902, 7.518, 22.331], [7.817, 7.586, 26.51], [1.127, 7.586, 24.982], [8.962, 9.336, 26.085], [2.566, 7.584, 26.508], [10.211, 9.345, 24.499], [10.21, 5.845, 24.499], [4.884, 9.263, 22.336], [8.802, 9.476, 20.679], [2.909, 5.503, 22.126], [2.302, 7.457, 21.253], [2.239, 5.834, 24.696], [2.296, 0.411, 21.041], [6.376, 7.586, 24.984], [1.142, 9.142, 21.049], [6.376, 0.585, 24.984], [0.766, 6.126, 17.837], [7.489, 5.835, 24.698], [10.258, 7.591, 26.455], [4.286, 3.864, 20.833], [3.712, 2.335, 26.086], [4.961, 2.342, 24.502], [5.007, 4.09, 26.457], [5.008, 0.588, 26.456], [4.96, 5.845, 24.501], [2.73, 5.729, 17.999], [9.107, 7.532, 19.304], [8.64, 10.057, 13.269], [7.564, 5.615, 13.463], [0.91, 7.301, 14.772], [4.861, 2.813, 19.131], [8.625, 2.329, 20.785], [1.395, 0.157, 16.44], [8.126, 9.114, 17.26], [4.603, 0.276, 14.816], [9.262, 9.363, 18.516], [6.068, 2.105, 20.712], [9.694, 3.84, 18.464], [2.643, 7.356, 19.049], [2.423, 5.248, 16.122], [4.36, 0.429, 16.727], [4.44, 6.789, 17.563], [8.858, 5.379, 20.524], [4.611, 8.134, 19.052], [6.648, 4.066, 19.119], [6.534, 5.278, 15.855], [4.431, 6.952, 20.624], [8.235, 5.779, 15.25], [9.983, 4.925, 14.979], [0.75, 0.831, 19.816], [0.853, 7.497, 22.885], [8.63, 0.763, 18.883], [10.287, 10.062, 15.377], [8.596, 7.594, 14.982], [0.464, 3.099, 20.656], [3.596, 1.557, 19.644], [9.721, 5.699, 18.749], [9.774, 8.854, 14.181], [6.41, 7.25, 18.971], [1.299, 5.573, 14.71], [2.149, 4.087, 21.134], [5.431, 1.779, 17.597], [5.71, 3.951, 12.756], [8.386, 5.85, 17.333], [2.664, 2.434, 21.924], [10.088, 2.024, 18.997], [8.892, 0.579, 22.601]]}, "structure_after_r2SCAN": {"cell_angstrom": [10.5, 10.5, 32.0], "elements": "O Si O Si O O O Si Si Si Si O O O O O O O Si O O O O O O O O Si Si O O O Si Si Si Si O O O O O Si O Si Si O O Si O O O Si Si Si O O Si O O O O O O O O O O Si Si O O Si O O O Hf Hf O O O O Hf Hf O O Hf O O O Hf Hf O Hf O O O O O O Hf Hf Hf O Hf Hf O O O O O O O O O Hf Hf Hf O O O O Hf Hf O O O Hf O O Hf O Hf Hf O Hf O O O O Hf O O O O Nb O O O O Nb O Nb O O Nb O O O O Nb O O Nb O O O Nb O O O O O O O O Nb Nb O Nb Nb O O O O Nb O", "tags": "000111001000100001110011001000101100001100001110000111111100111110111110122111221122221221111121112222111211111111122221222222111121212122122222111111111111111111111111111111111111111111", "positions_angstrom": [[5.39, 8.342, 6.121], [2.246, 3.444, 6.205], [2.34, 6.485, 8.189], [3.789, 10.591, 13.334], [9.122, 5.406, 10.863], [6.53, 9.171, 12.671], [1.194, 2.421, 5.487], [0.856, 8.887, 6.703], [7.812, 4.674, 10.322], [4.861, 2.137, 6.819], [2.404, 6.354, 6.56], [0.125, 1.775, 7.812], [9.913, 9.071, 10.333], [1.341, 10.381, 6.266], [5.27, 7.155, 8.436], [6.27, 3.005, 6.831], [5.158, 4.375, 8.68], [3.321, 3.849, 10.507], [2.021, 1.323, 11.404], [5.421, 6.762, 12.862], [3.773, 2.955, 5.912], [7.704, 4.504, 8.715], [5.75, 9.436, 17.455], [1.246, 5.215, 11.373], [3.962, 6.274, 6.191], [1.108, 8.76, 8.301], [1.843, 8.154, 10.678], [6.443, 4.4, 7.684], [5.823, 9.786, 6.734], [7.312, 9.922, 6.146], [7.854, 10.54, 10.825], [1.628, 7.661, 5.965], [6.371, 5.484, 12.522], [6.409, 2.758, 11.813], [0.986, 2.712, 8.792], [5.941, 8.342, 9.292], [6.418, 5.698, 6.692], [5.719, 9.681, 8.363], [3.539, 0.884, 11.907], [0.006, 8.468, 12.769], [4.353, 1.982, 8.37], [0.433, 1.247, 6.309], [5.031, 0.62, 6.261], [8.786, 10.09, 6.698], [0.634, 9.045, 11.375], [5.12, 8.36, 10.678], [3.959, 9.006, 12.969], [1.553, 7.498, 9.202], [9.752, 8.802, 6.435], [9.444, 0.815, 5.846], [1.853, 4.984, 5.87], [2.348, 4.112, 11.826], [0.085, 5.278, 10.27], [5.232, 8.274, 12.289], [1.086, 0.052, 11.723], [1.645, 2.687, 12.187], [7.392, 10.503, 12.372], [5.431, 2.438, 10.587], [0.121, 3.906, 9.439], [8.699, 10.322, 8.314], [7.544, 8.257, 9.533], [6.594, 5.582, 10.904], [2.847, 4.712, 13.221], [0.23, 6.593, 9.394], [1.753, 1.71, 9.839], [2.088, 3.343, 7.804], [5.367, 4.174, 17.735], [8.523, 9.554, 9.721], [4.472, 3.165, 9.528], [7.782, 3.25, 11.101], [6.684, 1.42, 12.652], [5.295, 6.881, 6.834], [3.521, 9.524, 16.222], [8.737, 0.315, 25.952], [8.408, 9.065, 24.138], [5.69, 5.687, 21.78], [7.184, 5.297, 17.553], [3.114, 4.139, 18.696], [11.177, 0.32, 25.901], [5.88, 9.072, 23.942], [4.485, 7.502, 22.208], [10.914, 2.152, 21.888], [2.046, 3.815, 24.427], [3.486, 3.814, 25.954], [5.927, 7.32, 25.9], [9.882, 5.565, 25.527], [9.706, 3.85, 22.148], [8.736, 3.815, 25.956], [3.159, 2.065, 24.139], [8.425, 0.288, 20.602], [8.373, 7.287, 20.441], [2.509, 0.512, 14.22], [8.246, 3.761, 20.686], [4.598, 0.148, 22.023], [3.486, 0.314, 25.953], [3.54, 1.452, 16.591], [1.147, 9.381, 17.328], [7.104, 0.305, 22.238], [8.409, 2.067, 24.14], [4.631, 5.565, 25.528], [4.632, 9.064, 25.527], [7.296, 3.817, 24.428], [4.436, 9.038, 20.01], [10.938, 5.559, 21.791], [10.982, 9.042, 21.815], [3.158, 9.065, 24.139], [1.597, 5.798, 20.034], [7.029, 9.033, 20.141], [0.953, 1.642, 16.807], [1.764, 3.886, 22.306], [1.782, 0.364, 22.17], [6.883, 3.687, 22.303], [7.314, 5.526, 20.597], [7.102, 7.379, 22.224], [5.582, 1.965, 21.83], [2.045, 0.315, 24.428], [9.882, 2.066, 25.529], [11.177, 3.821, 25.897], [11.131, 2.072, 23.943], [9.799, 7.268, 21.89], [8.737, 7.315, 25.953], [2.046, 7.316, 24.425], [9.882, 9.065, 25.528], [3.486, 7.314, 25.951], [11.13, 9.074, 23.941], [11.13, 5.574, 23.942], [5.743, 9.008, 21.803], [9.578, 9.131, 20.186], [3.663, 5.334, 21.487], [3.165, 7.262, 20.601], [3.159, 5.564, 24.139], [3.171, 0.185, 20.507], [7.296, 7.315, 24.427], [1.961, 8.947, 20.458], [7.295, 0.315, 24.427], [1.65, 5.667, 17.022], [8.409, 5.564, 24.141], [11.177, 7.32, 25.898], [5.159, 3.661, 20.453], [4.631, 2.064, 25.529], [5.881, 2.071, 23.945], [5.926, 3.819, 25.9], [5.927, 0.317, 25.899], [5.88, 5.574, 23.943], [3.804, 5.498, 17.508], [10.08, 7.36, 18.636], [8.589, 10.337, 13.457], [7.816, 5.528, 13.263], [1.93, 7.153, 14.615], [5.85, 2.537, 18.659], [9.506, 2.073, 20.32], [2.027, 0.18, 16.049], [9.096, 9.162, 16.299], [5.04, 0.432, 14.368], [9.94, 9.146, 17.906], [6.972, 1.852, 20.256], [10.485, 3.7, 18.166], [3.5, 7.163, 18.419], [3.677, 5.135, 15.704], [4.966, 0.34, 16.271], [5.518, 6.563, 17.163], [9.619, 5.33, 20.062], [5.626, 7.977, 18.588], [7.621, 3.664, 18.67], [7.333, 4.672, 15.685], [5.26, 6.673, 20.016], [8.864, 5.438, 14.876], [10.626, 4.77, 14.622], [1.741, 0.742, 19.165], [1.767, 7.24, 22.288], [9.424, 0.48, 18.497], [10.963, 10.098, 15.006], [9.024, 7.277, 14.738], [1.298, 2.889, 20.172], [4.59, 1.301, 19.274], [10.732, 5.542, 18.286], [9.642, 9.04, 14.348], [7.456, 7.186, 18.499], [1.998, 5.466, 14.799], [3.054, 3.804, 20.58], [6.268, 1.551, 17.114], [5.811, 3.96, 12.753], [9.232, 5.646, 16.947], [3.518, 2.169, 21.424], [10.874, 1.854, 18.592], [9.794, 0.306, 22.06]]}, "run_times": ["melt and quench of 2 cells with the learned potential PET-MAD, 64 runs (186 atoms): 3,165 to 6,610 s each on 4 vCPUs (AMD EPYC, Intel Xeon).", "r²SCAN relaxation, 128 runs (186 atoms): 113 to 1,153 s each on 16 vCPUs (AMD EPYC, Intel Xeon).", "HSE06 single point, 4 runs (186 atoms): 591 to 1,228 s each on 16 vCPUs (AMD EPYC, Intel Xeon)."]}